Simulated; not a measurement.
{"formula": "Ba2Ho(BO3)2Cl", "space_group": "P2_1/m", "property": "relaxed structure and formation energy", "method": {"name": "r²SCAN", "program": "our DFT code", "known_error": "On compounds of trivalent lanthanides with 4f in the core in our tests, it missed measured volumes by 1.5% and five formation enthalpies by 0.1 eV per atom on average. Its competing phases and elements may have used one too. Put on one zero, their energies agreed within 0.13 meV per atom in nine of ten, but about one magnetic run in fifty ended in another state."}, "notes": ["A learned potential took the relaxation's first steps, and DFT finished it. No distortion of lower symmetry was looked for, except any that an order of spins or orbitals brings, so the crystal may be unstable against one.", "The hull is built from a list of measured and predicted phases of these elements, in the same method. Most of those were relaxed by a learned potential and then loosely by DFT, which in a few left the potential's cell as it was.", "A label such as Ba1 counts that element's sites, in the structure's order.", "Our list of phases has no other structure of this formula, so none was compared.", "Ho is calculated as trivalent, with its 4f electrons held in the core, so their moment and levels are left out. Its PAW file is pslibrary's, regenerated with an added f projector that was set by agreement with VASP.", "Holding 4f in the core leaves false steps in formation energy from one lanthanide to the next. In our tests against measurement, and relative to La₂O₃, the sesquioxides in plain r²SCAN are bound too weakly by 0.4 eV for each Pr, 0.25 for Nd and 0.1 for Sm, and too strongly by up to 0.1 for Tb to Er and 0.2 for Tm. Gd's and Lu's, with 4f in the valence, are 0.15 and 0.2 too weak on that scale. The steps are smaller in alloys. The energy above the hull mostly cancels these steps. A frozen 4f shell overstates the lanthanides' contraction. In our r²SCAN tests against measured cells, insulators' volumes were typically 2% too large with Pr or Nd and 1 to 2% too small with Dy to Tm, against 0.5% too large with Y, La or Lu.", "The gap in r²SCAN is usually too narrow, but the 4f levels that are left out, above all Pr's and Tb's, can really lie inside a wide gap, and make the real one narrower still."], "structure": {"cell": {"a": 6.412, "b": 5.297, "c": 11.283, "beta": 96.17}, "sites": [["Ba", "2e", 0.0915, 0.25, 0.205], ["Ba", "2e", 0.3433, 0.25, 0.5757], ["Ho", "2e", 0.3484, 0.25, 0.9138], ["B", "2e", 0.6232, 0.25, 0.2733], ["B", "2e", 0.7898, 0.25, 0.9278], ["O", "2e", 0.4761, 0.25, 0.3531], ["O", "2e", 0.9938, 0.25, 0.9075], ["O", "4f", 0.2921, 0.5272, 0.764], ["O", "4f", 0.3255, 0.5303, 0.0649], ["Cl", "2e", 0.8513, 0.25, 0.5869]], "relaxed_in": "r²SCAN", "before_relaxation": {"source": "a measured one from the Crystallography Open Database", "space_group": "P2_1/m", "cell": {"a": 6.432, "b": 5.312, "c": 11.286, "beta": 96.03}, "sites": [["Ba", "2e", 0.0916, 0.25, 0.2063], ["Ba", "2e", 0.3416, 0.25, 0.5744], ["Ho", "2e", 0.3473, 0.25, 0.9129], ["B", "2e", 0.624, 0.25, 0.2741], ["B", "2e", 0.79, 0.25, 0.9273], ["O", "2e", 0.474, 0.25, 0.353], ["O", "2e", 0.9933, 0.25, 0.905], ["O", "4f", 0.2914, 0.5278, 0.7621], ["O", "4f", 0.3238, 0.5312, 0.0658], ["Cl", "2e", 0.8514, 0.25, 0.5854]]}}, "values": {"formation_energy_eV_per_atom": -3.212, "energy_above_hull_meV_per_atom": 0, "band_gap_eV": 4.78, "gap_is_direct": false, "least_direct_gap_eV": 4.88, "density_g_per_cm3": 5.17, "volume_Å3_per_atom": 15.88, "magnetic_order_without_4f_moments": "none", "dimensions_of_bonding": 3, "is_polar": false, "nearest_neighbours_Å": {"B–O": 1.35, "Ho–O": 2.24, "Ba–O": 2.63, "Ba–Cl": 3.17}, "neighbours": {"Ba1": "8 O (7 at 2.73 to 2.96 and 1 at 3.35 Å) and 2 Cl at 3.53 Å [4 more O at 4.00 to 4.10 Å]", "Ba2": "5 O (2 at 2.63, 1 at 2.74 and 2 at 2.97 Å) and 4 Cl (1 at 3.17, 1 at 3.25 and 2 at 3.38 Å)", "Ho": "7 O at 2.24 to 2.38 Å", "B1 and B2": "3 O at 1.35 to 1.39 Å", "O1": "1 B at 1.37 Å and 4 Ba (1 at 2.74, 1 at 2.83 and 2 at 2.97 Å)", "O2": "1 B at 1.35 Å, 1 Ho at 2.27 Å and 3 Ba (2 at 2.96 and 1 at 3.35 Å)", "O3": "1 B at 1.38 Å, 1 Ho at 2.24 Å and 2 Ba at 2.63 and 2.78 Å", "O4": "1 B at 1.39 Å, 2 Ho at 2.28 and 2.38 Å and 1 Ba at 2.73 Å", "Cl": "6 Ba at 3.17 to 3.53 Å"}, "shortest_distances_of_other_pairs_Å": {"Ba–B": 3.14, "Ho–Ho": 3.71, "Ba–Ho": 3.81, "Ba–Ba": 3.84}, "lowest_mixture_of_other_formulas": [{"formula": "Ba3Ho(BO3)3", "space_group": "P6_3cm", "share_of_atoms": 0.667, "formation_energy_eV_per_atom": -3.178, "structure_is_from": "the Materials Project"}, {"formula": "HoBO3", "space_group": "Cmcm", "share_of_atoms": 0.208, "formation_energy_eV_per_atom": -3.413, "structure_is_from": "the Materials Project"}, {"formula": "BaCl2", "space_group": "Fm-3m", "share_of_atoms": 0.125, "formation_energy_eV_per_atom": -2.951, "structure_is_from": "the Materials Project"}], "energy_above_that_mixture_meV_per_atom": -13}, "measured": ["Measured at an unlisted temperature: a = 6.432 Å, b = 5.312 Å, c = 11.286 Å and β = 96.03° (Kristallografiya 34, 1422, 1989; COD 1510667). The relaxed volume is 0.6% smaller. In the measured cell, the relaxed fractional coordinates put every atom within 0.03 Å of its measured place.", "Measured: volume 15.98 Å³/atom (diffraction)."], "notes_on_the_results": {"notes": ["Through its 8 O and 2 Cl, Ba1 shares faces with 1 Ba and 1 Ho, edges with 8 Ba, 2 Ho and 3 B, and corners with 2 Ba, 2 Ho and 2 B. Through its 5 O and 4 Cl, Ba2 shares faces with 3 Ba, edges with 8 Ba, 1 Ho and 2 B, and corners with 4 Ba and 1 B. Through its 7 O, Ho shares a face with 1 Ba, edges with 3 Ba, 2 Ho and 1 B, and corners with 2 Ba and 5 B. Through its 3 O, B1 shares edges with 3 Ba, and corners with 2 Ba and 2 Ho. Through its 3 O, B2 shares edges with 2 Ba and 1 Ho, and corners with 1 Ba and 3 Ho.", "The formation energy is relative to bcc Ba, hcp Ho (taken without spin, though weak 5d moments would lower that metal by about 20 meV per atom in r²SCAN with 4f frozen), α-rhombohedral B, O₂ molecules and Cl₂ molecules.", "The BaCl₂ in the mixture lies 4 meV per atom below its usual form, which is in space group Pnma (COD 1528836).", "The relaxed crystal is itself among the listed phases, one from the Materials Project, and the Materials Project or the COD lists a sample in its space group.", "No moments survive from a start with parallel spins.", "The band gap is indirect, from the zone-boundary point k = (0.5, 0, 0) to Γ. The least direct gap lies at Γ. Here k is in the reciprocal axes of the conventional cell."]}, "run_times": {"relaxation_and_ground_state": ["The learned potential PET-OMat, first guess at the structure, which DFT may not use (24 atoms): 18 s on 4 vCPUs (AMD EPYC).", "Our DFT code, r²SCAN single point (24 atoms, 24 k-points, spin-polarised): 28 s on 4 vCPUs (AMD EPYC).", "Our DFT code, r²SCAN single point (24 atoms, 108 k-points): 12 s on 16 vCPUs (AMD EPYC).", "Our DFT code, r²SCAN relaxation (24 atoms, 24 k-points, 6 steps): 13 s on 16 vCPUs (AMD EPYC).", "Our DFT code, r²SCAN single point with band energies (24 atoms, 24 k-points, bands at 69 k-points): 15 s on 16 vCPUs (AMD EPYC).", "Our DFT code, r²SCAN single point with band energies (24 atoms, 24 k-points, bands at 10 k-points): 19 s on 4 vCPUs (AMD EPYC).", "Together these used 15 vCPU-minutes."]}}